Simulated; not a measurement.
{"material": "amorphous Hf₀.₇Tm₀.₃O₁.₈₅ on InGaAs₂", "family": "amorphous insulators on silicon, germanium and other cubic channels", "design": {"channel": "InGaAs2", "host": "Hf", "guest": "Tm", "share": 0.3, "nitrogen": 0}, "what": "one periodic stack of amorphous Hf₀.₇Tm₀.₃O₁.₈₅ and InGaAs₂(001), with two interfaces", "formula": "Ga24Hf33In24Tm14As40O99", "method": "A stack is periodic, with two abrupt interfaces on InGaAs₂(001), and has no native oxide, interlayer, hydrogen or fixed charge. Both of the channel's faces end in Ga and In. The insulator has just enough extra anions to take the electrons of the faces' cut bonds. The channel is an unstrained, ordered cell of eight atoms, and not a random alloy. The insulator was melted and quenched between the faces by the learned potential PET-MAD, with every mass set to 25 u, under restraints that keep the channel whole, its back bonds free of anions, the anions apart and the film unpolarised. Then r²SCAN relaxed it for up to about eight steps at one k-point, with the channel's inner planes held, and lined up the two sides by the potentials at their atoms. The insulator's edges are medians over 6 cells of the glass alone, which PET-MAD quenched and r²SCAN relaxed. They are from PBE0 with 1/ε∞ of exact exchange, in one snapshot of PET-MAD's zero-point and 300 K vibrations. The channel's edges are HSE06's at r²SCAN's lattice, with the valence edge raised as spin–orbit coupling raises r²SCAN's. The code is our DFT code, but for the channel's lattice and spin–orbit shift and the glass's ε∞, which are VASP's.", "check_against_measurements": {"summary": "This method failed its check, against internal photoemission from one group on 12 channels and photoemission from seven groups on silicon. Between channels, a change in the insulator's conduction edge over the channel's valence edge was 0.68 eV off (root mean square), where 0.5 was allowed and predicting no change gives 0.70. A change of insulator was 0.69 eV off for electrons, against 0.64, and 0.87 for holes, against 0.92. Without silica, both were about twice as far off as predicting no change. Against internal photoemission, the conduction edges of insulators other than silica lay 0.5 eV too low on silicon, on average, and 0.5 eV too high on germanium. Barriers for holes were 0.7 eV too high on average, and Al₂O₃'s and HfO₂'s on silicon 0.9 to 2.3 eV too high. Nine of the alloy channels weren't compared, SiGe among them. The channel's gap, which the barrier for electrons subtracts, is unchecked, as are the density, the permittivity and the bonds.", "properties": {}}, "known_limit": "Where our DFT code holds a lanthanide's 4f shell in the core, it uses pslibrary's PAW files with an added f projector. That projector was set by agreement with VASP, so a repeat in VASP isn't wholly independent.", "caveats": ["The potential feels no long-range field, and it sets where the ions near the interface end up, and so the interface's dipole. Melting eight pairs again in r²SCAN moved their mean barriers by up to 0.7 eV, and the standard errors leave that out.", "A stack has a gap if r²SCAN gives it over 0.3 eV at its one k-point. The others are averaged in, and the mean is unsound if they are the majority.", "The learned potential treated Tm as Lu. DFT has Tm with its 4f shell in the core, so the edges leave out any 4f levels.", "By our own rule, a cell is partly crystallised if its cations' strongest Bragg peak is over half a perfect crystal's. Glassy ones have 0.15 to 0.4 of it, and some lie between.", "The hybrid's gaps of these glasses can miss those of real films by about 2 eV either way. Silica's is 9.9 eV against a measured 8.9 (Afanas'ev and Stesmans, 2000)."], "against_photoemission": "This very pair wasn't compared. In the check's HfO₂ on InGaAs₂, the insulator's conduction edge over the channel's valence edge is within 0.1 eV of one group's measured value, and the barrier for holes is 0.55 eV above what follows from that group's gap of the insulator. This design may miss by another amount.", "this_stack": {"electron_barrier_ev": 3.0, "hole_barrier_ev": 2.573, "r2scan_gap_at_one_k_point_ev": 1.479}, "mean_of_all_stacks": {"electron_barrier_ev": 3.047, "hole_barrier_ev": 2.526, "percent_with_a_gap": 100.0}, "partly_crystallised": false, "strongest_bragg_peak_of_the_cations": 0.236, "mean_atom_of_the_channel_faces": {"bonds_to_insulator_anions": 2.125, "bonds_to_insulator_cations": 0.0, "bonds_along_the_face": 0.0, "share_with_under_four_bonds": 0.0}, "largest_force_left_ev_angstrom": 0.029, "quench_ps": 13.8, "structure_from_learned_potential": {"lattice_angstrom": [[11.782, 0.0, 0.0], [0.0, 11.782, 0.0], [0.0, 0.0, 30.605]], "sites_fractional": [["Ga", 0.022, 0.9879, 0.4864], ["In", 0.2816, 0.3388, 0.4945], ["Ga", 0.0121, 0.555, 0.4781], ["In", 0.2385, 0.7215, 0.4832], ["Ga", 0.5232, 0.0557, 0.4804], ["In", 0.743, 0.2553, 0.4787], ["Ga", 0.5271, 0.5123, 0.4773], ["In", 0.7325, 0.7302, 0.4799], ["As", 0.1237, 0.4001, 0.4378], ["As", 0.3797, 0.1568, 0.4366], ["As", 0.1279, 0.8721, 0.4329], ["As", 0.3984, 0.6342, 0.4328], ["As", 0.618, 0.3766, 0.4276], ["As", 0.9015, 0.1302, 0.441], ["As", 0.6187, 0.8909, 0.4388], ["As", 0.8822, 0.6407, 0.4265], ["Ga", 0.0076, 0.2567, 0.3881], ["In", 0.2601, 0.0111, 0.3875], ["Ga", 0.0082, 0.7587, 0.3828], ["In", 0.2596, 0.5086, 0.3844], ["Ga", 0.4987, 0.2504, 0.383], ["In", 0.7612, 0.0071, 0.3882], ["Ga", 0.5062, 0.7628, 0.3855], ["In", 0.754, 0.5032, 0.3824], ["As", 0.1151, 0.125, 0.3368], ["As", 0.385, 0.375, 0.3368], ["As", 0.1151, 0.625, 0.3368], ["As", 0.385, 0.875, 0.3368], ["As", 0.6151, 0.125, 0.3368], ["As", 0.885, 0.375, 0.3368], ["As", 0.6151, 0.625, 0.3368], ["As", 0.885, 0.875, 0.3368], ["Ga", 0.0, 0.0, 0.2887], ["In", 0.25, 0.25, 0.2887], ["Ga", 0.0, 0.5, 0.2887], ["In", 0.25, 0.75, 0.2887], ["Ga", 0.5, 0.0, 0.2887], ["In", 0.75, 0.25, 0.2887], ["Ga", 0.5, 0.5, 0.2887], ["In", 0.75, 0.75, 0.2887], ["As", 0.1151, 0.375, 0.2406], ["As", 0.385, 0.125, 0.2406], ["As", 0.1151, 0.875, 0.2406], ["As", 0.385, 0.625, 0.2406], ["As", 0.6151, 0.375, 0.2406], ["As", 0.885, 0.125, 0.2406], ["As", 0.6151, 0.875, 0.2406], ["As", 0.885, 0.625, 0.2406], ["Ga", 0.0, 0.25, 0.1925], ["In", 0.25, 0.0, 0.1925], ["Ga", 0.0, 0.75, 0.1925], ["In", 0.25, 0.5, 0.1925], ["Ga", 0.5, 0.25, 0.1925], ["In", 0.75, 0.0, 0.1925], ["Ga", 0.5, 0.75, 0.1925], ["In", 0.75, 0.5, 0.1925], ["As", 0.1151, 0.125, 0.1444], ["As", 0.385, 0.375, 0.1444], ["As", 0.1151, 0.625, 0.1444], ["As", 0.385, 0.875, 0.1444], ["As", 0.6151, 0.125, 0.1444], ["As", 0.885, 0.375, 0.1444], ["As", 0.6151, 0.625, 0.1444], ["As", 0.885, 0.875, 0.1444], ["Ga", 0.0019, 0.9955, 0.097], ["In", 0.2477, 0.2537, 0.098], ["Ga", 0.9948, 0.5069, 0.0981], ["In", 0.2495, 0.7536, 0.0932], ["Ga", 0.5014, 0.9969, 0.0947], ["In", 0.749, 0.2463, 0.0963], ["Ga", 0.4988, 0.5024, 0.097], ["In", 0.7404, 0.7549, 0.0932], ["As", 0.1042, 0.3773, 0.053], ["As", 0.3824, 0.1296, 0.0508], ["As", 0.1156, 0.8824, 0.0428], ["As", 0.3861, 0.6226, 0.0451], ["As", 0.6157, 0.3801, 0.0506], ["As", 0.874, 0.1037, 0.0511], ["As", 0.6133, 0.8813, 0.0405], ["As", 0.8795, 0.6226, 0.0457], ["Ga", 0.9927, 0.2359, 0.0118], ["In", 0.2267, 0.0487, 0.999], ["Ga", 0.9835, 0.76, 0.9991], ["In", 0.2485, 0.4829, 0.0041], ["Ga", 0.4948, 0.2593, 0.0046], ["In", 0.7733, 0.9848, 0.9852], ["Ga", 0.5053, 0.7395, 0.9937], ["In", 0.7877, 0.4521, 0.0022], ["O", 0.8268, 0.7374, 0.776], ["O", 0.8921, 0.8552, 0.9646], ["O", 0.9518, 0.9566, 0.7373], ["Tm", 0.8368, 0.9845, 0.5834], ["O", 0.1872, 0.9849, 0.6889], ["Hf", 0.8803, 0.2553, 0.6148], ["O", 0.1409, 0.1874, 0.6713], ["Hf", 0.1127, 0.0418, 0.6331], ["O", 0.295, 0.7964, 0.6615], ["O", 0.0934, 0.5912, 0.7039], ["Hf", 0.5114, 0.2517, 0.8564], ["O", 0.0284, 0.6612, 0.7914], ["Hf", 0.328, 0.4979, 0.8365], ["O", 0.7107, 0.5776, 0.6032], ["O", 0.6897, 0.8209, 0.692], ["O", 0.3043, 0.6805, 0.5445], ["O", 0.1437, 0.8086, 0.7499], ["Hf", 0.2198, 0.501, 0.6707], ["O", 0.8627, 0.288, 0.8851], ["O", 0.7658, 0.3045, 0.7728], ["O", 0.4434, 0.9917, 0.5247], ["O", 0.2662, 0.8599, 0.8658], ["O", 0.4455, 0.0751, 0.8662], ["O", 0.3673, 0.3518, 0.9841], ["Hf", 0.1982, 0.2347, 0.8196], ["Tm", 0.5701, 0.5141, 0.9216], ["Hf", 0.7251, 0.6691, 0.7212], ["Hf", 0.6553, 0.7843, 0.9026], ["Hf", 0.4309, 0.6831, 0.6577], ["Hf", 0.9674, 0.793, 0.7423], ["O", 0.0222, 0.6245, 0.5987], ["O", 0.9443, 0.4757, 0.5234], ["Tm", 0.4172, 0.974, 0.809], ["Tm", 0.2303, 0.7824, 0.5977], ["O", 0.5986, 0.6287, 0.6739], ["O", 0.7144, 0.3593, 0.5363], ["O", 0.5109, 0.349, 0.6017], ["Hf", 0.7387, 0.3221, 0.7078], ["Hf", 0.3099, 0.3389, 0.9202], ["O", 0.6428, 0.6258, 0.8761], ["O", 0.5454, 0.2366, 0.7921], ["O", 0.0398, 0.9021, 0.8185], ["O", 0.5964, 0.6471, 0.7648], ["O", 0.8372, 0.0839, 0.8035], ["O", 0.7801, 0.5033, 0.6975], ["O", 0.6039, 0.1663, 0.9739], ["Tm", 0.0117, 0.1805, 0.9085], ["O", 0.1018, 0.169, 0.9756], ["O", 0.5175, 0.8389, 0.8699], ["O", 0.8568, 0.813, 0.6066], ["Hf", 0.1161, 0.5176, 0.7654], ["Tm", 0.0483, 0.2991, 0.71], ["O", 0.1796, 0.4577, 0.9386], ["Hf", 0.4207, 0.6574, 0.7643], ["Tm", 0.686, 0.7623, 0.6227], ["Hf", 0.6236, 0.2367, 0.5739], ["O", 0.6647, 0.9282, 0.589], ["O", 0.8328, 0.6818, 0.5341], ["O", 0.6814, 0.1512, 0.7167], ["O", 0.2416, 0.1222, 0.6034], ["Hf", 0.3798, 0.7435, 0.884], ["O", 0.4471, 0.2385, 0.921], ["Hf", 0.8881, 0.6588, 0.8339], ["Hf", 0.2577, 0.1363, 0.7173], ["O", 0.4418, 0.4744, 0.7849], ["Hf", 0.1644, 0.7723, 0.8173], ["O", 0.4171, 0.4572, 0.515], ["O", 0.9892, 0.4063, 0.7643], ["O", 0.3668, 0.0084, 0.7403], ["O", 0.1054, 0.1637, 0.7566], ["O", 0.1491, 0.0444, 0.5129], ["Hf", 0.7527, 0.2431, 0.9293], ["Tm", 0.939, 0.5596, 0.6593], ["O", 0.2035, 0.4035, 0.7249], ["O", 0.7741, 0.1562, 0.5799], ["O", 0.0386, 0.7339, 0.8704], ["O", 0.4799, 0.9853, 0.658], ["O", 0.3907, 0.4871, 0.9019], ["O", 0.7961, 0.5251, 0.8149], ["Tm", 0.9603, 0.8772, 0.8988], ["O", 0.0821, 0.8838, 0.5987], ["Hf", 0.0499, 0.4371, 0.5772], ["Hf", 0.3414, 0.5251, 0.5707], ["O", 0.4965, 0.1336, 0.5936], ["O", 0.5036, 0.7824, 0.6118], ["Tm", 0.2493, 0.0343, 0.8902], ["O", 0.4525, 0.7857, 0.7176], ["Hf", 0.6069, 0.4705, 0.6397], ["O", 0.6175, 0.1572, 0.5108], ["O", 0.4736, 0.5548, 0.613], ["O", 0.0734, 0.6806, 0.5089], ["Tm", 0.8919, 0.3667, 0.8227], ["Hf", 0.7844, 0.5144, 0.5495], ["Hf", 0.5201, 0.068, 0.9271], ["O", 0.03, 0.1994, 0.8341], ["O", 0.3196, 0.9282, 0.583], ["O", 0.1965, 0.4542, 0.5434], ["O", 0.6519, 0.5784, 0.5044], ["O", 0.8893, 0.7102, 0.6943], ["O", 0.3629, 0.5759, 0.7065], ["O", 0.6417, 0.1659, 0.8863], ["O", 0.6413, 0.9406, 0.9357], ["O", 0.292, 0.3997, 0.6211], ["Hf", 0.2917, 0.0652, 0.5427], ["Hf", 0.9952, 0.05, 0.7895], ["O", 0.3575, 0.0237, 0.9482], ["Tm", 0.6162, 0.5314, 0.8185], ["O", 0.9291, 0.917, 0.5275], ["O", 0.8484, 0.1001, 0.9382], ["O", 0.7093, 0.3179, 0.6321], ["O", 0.1752, 0.4205, 0.8197], ["Hf", 0.494, 0.9526, 0.5966], ["O", 0.5876, 0.3996, 0.8649], ["O", 0.8826, 0.3113, 0.9784], ["O", 0.272, 0.6161, 0.6248], ["O", 0.2538, 0.6123, 0.7872], ["O", 0.2336, 0.6349, 0.87], ["O", 0.1974, 0.2216, 0.8929], ["O", 0.9502, 0.086, 0.6252], ["O", 0.9693, 0.5234, 0.8681], ["O", 0.0739, 0.0121, 0.9036], ["O", 0.3102, 0.2342, 0.7678], ["O", 0.3748, 0.2285, 0.6827], ["Hf", 0.9687, 0.7593, 0.5629], ["O", 0.4415, 0.6376, 0.8349], ["O", 0.8108, 0.7856, 0.873], ["O", 0.334, 0.2332, 0.544], ["O", 0.0714, 0.4286, 0.6474], ["O", 0.3369, 0.8109, 0.7873], ["O", 0.8811, 0.4386, 0.6024], ["O", 0.2485, 0.0703, 0.8225], ["Hf", 0.6888, 0.1365, 0.7799], ["Hf", 0.2855, 0.8658, 0.7197], ["Tm", 0.4448, 0.3299, 0.7416], ["O", 0.0172, 0.2758, 0.5775], ["Tm", 0.5693, 0.9454, 0.712], ["O", 0.4047, 0.7424, 0.9465], ["O", 0.35, 0.3223, 0.8495], ["O", 0.6908, 0.4037, 0.9478], ["O", 0.5789, 0.3887, 0.6991], ["Hf", 0.3688, 0.2474, 0.6161], ["O", 0.8892, 0.2769, 0.6809], ["Hf", 0.0928, 0.5866, 0.9055], ["O", 0.0563, 0.6758, 0.9571], ["O", 0.6209, 0.6825, 0.9568], ["O", 0.5845, 0.9982, 0.7803]]}, "structure_after_r2scan": {"lattice_angstrom": [[11.782, 0.0, 0.0], [0.0, 11.782, 0.0], [0.0, 0.0, 30.605]], "sites_fractional": [["Ga", 0.0168, 0.9784, 0.4853], ["In", 0.2792, 0.3242, 0.4929], ["Ga", 0.0075, 0.5478, 0.4774], ["In", 0.2358, 0.7122, 0.4827], ["Ga", 0.517, 0.0468, 0.4788], ["In", 0.7386, 0.2461, 0.4788], ["Ga", 0.5226, 0.5027, 0.4763], ["In", 0.7271, 0.7238, 0.4801], ["As", 0.1201, 0.3935, 0.4378], ["As", 0.3768, 0.153, 0.4351], ["As", 0.1255, 0.8643, 0.4326], ["As", 0.3972, 0.6304, 0.4326], ["As", 0.6172, 0.3697, 0.427], ["As", 0.9003, 0.1269, 0.441], ["As", 0.6162, 0.8853, 0.438], ["As", 0.8787, 0.6391, 0.4266], ["Ga", 0.0057, 0.2553, 0.3879], ["In", 0.2558, 0.0067, 0.3878], ["Ga", 0.0051, 0.7551, 0.3825], ["In", 0.2564, 0.5048, 0.3851], ["Ga", 0.4969, 0.2482, 0.3824], ["In", 0.7594, 0.0052, 0.3886], ["Ga", 0.5048, 0.7597, 0.3852], ["In", 0.7518, 0.5003, 0.3829], ["As", 0.1151, 0.125, 0.3368], ["As", 0.385, 0.375, 0.3368], ["As", 0.1151, 0.625, 0.3368], ["As", 0.385, 0.875, 0.3368], ["As", 0.6151, 0.125, 0.3368], ["As", 0.885, 0.375, 0.3368], ["As", 0.6151, 0.625, 0.3368], ["As", 0.885, 0.875, 0.3368], ["Ga", 0.0, 0.0, 0.2887], ["In", 0.25, 0.25, 0.2887], ["Ga", 0.0, 0.5, 0.2887], ["In", 0.25, 0.75, 0.2887], ["Ga", 0.5, 0.0, 0.2887], ["In", 0.75, 0.25, 0.2887], ["Ga", 0.5, 0.5, 0.2887], ["In", 0.75, 0.75, 0.2887], ["As", 0.1151, 0.375, 0.2406], ["As", 0.385, 0.125, 0.2406], ["As", 0.1151, 0.875, 0.2406], ["As", 0.385, 0.625, 0.2406], ["As", 0.6151, 0.375, 0.2406], ["As", 0.885, 0.125, 0.2406], ["As", 0.6151, 0.875, 0.2406], ["As", 0.885, 0.625, 0.2406], ["Ga", 0.0, 0.25, 0.1925], ["In", 0.25, 0.0, 0.1925], ["Ga", 0.0, 0.75, 0.1925], ["In", 0.25, 0.5, 0.1925], ["Ga", 0.5, 0.25, 0.1925], ["In", 0.75, 0.0, 0.1925], ["Ga", 0.5, 0.75, 0.1925], ["In", 0.75, 0.5, 0.1925], ["As", 0.1151, 0.125, 0.1444], ["As", 0.385, 0.375, 0.1444], ["As", 0.1151, 0.625, 0.1444], ["As", 0.385, 0.875, 0.1444], ["As", 0.6151, 0.125, 0.1444], ["As", 0.885, 0.375, 0.1444], ["As", 0.6151, 0.625, 0.1444], ["As", 0.885, 0.875, 0.1444], ["Ga", 0.0013, 0.9953, 0.0966], ["In", 0.2477, 0.253, 0.0981], ["Ga", 0.997, 0.5039, 0.098], ["In", 0.25, 0.7527, 0.0932], ["Ga", 0.5003, 0.9964, 0.0946], ["In", 0.7503, 0.245, 0.0967], ["Ga", 0.499, 0.501, 0.0972], ["In", 0.7425, 0.7532, 0.093], ["As", 0.1032, 0.3733, 0.0522], ["As", 0.3788, 0.1259, 0.0506], ["As", 0.1132, 0.878, 0.0429], ["As", 0.3857, 0.6192, 0.0449], ["As", 0.6123, 0.3753, 0.0511], ["As", 0.871, 0.1009, 0.0513], ["As", 0.6102, 0.8767, 0.0407], ["As", 0.8785, 0.6147, 0.0461], ["Ga", 0.9879, 0.2332, 0.0113], ["In", 0.2207, 0.044, 0.9992], ["Ga", 0.9779, 0.7537, 0.0008], ["In", 0.2515, 0.4752, 0.0042], ["Ga", 0.4921, 0.2536, 0.0041], ["In", 0.7643, 0.9785, 0.9864], ["Ga", 0.5141, 0.725, 0.9935], ["In", 0.7798, 0.4491, 0.0017], ["O", 0.8235, 0.7115, 0.7733], ["O", 0.8793, 0.8465, 0.9693], ["O", 0.9478, 0.9217, 0.7373], ["Tm", 0.8299, 0.9723, 0.5805], ["O", 0.1802, 0.9653, 0.6874], ["Hf", 0.8736, 0.2403, 0.6127], ["O", 0.1345, 0.1685, 0.6707], ["Hf", 0.1062, 0.0267, 0.6323], ["O", 0.2882, 0.779, 0.6598], ["O", 0.077, 0.5762, 0.7028], ["Hf", 0.5029, 0.2337, 0.8576], ["O", 0.0223, 0.6418, 0.7891], ["Hf", 0.3187, 0.476, 0.8342], ["O", 0.708, 0.5626, 0.6032], ["O", 0.6777, 0.8025, 0.6916], ["O", 0.3031, 0.6635, 0.543], ["O", 0.1394, 0.7853, 0.7478], ["Hf", 0.2089, 0.4857, 0.6686], ["O", 0.8571, 0.2712, 0.8852], ["O", 0.754, 0.2884, 0.7719], ["O", 0.4374, 0.9791, 0.522], ["O", 0.2681, 0.8405, 0.8654], ["O", 0.4436, 0.0545, 0.8682], ["O", 0.3706, 0.3516, 0.982], ["Hf", 0.1898, 0.2129, 0.8193], ["Tm", 0.5516, 0.502, 0.9249], ["Hf", 0.7138, 0.6499, 0.7198], ["Hf", 0.6511, 0.7673, 0.9037], ["Hf", 0.4238, 0.6654, 0.6559], ["Hf", 0.9645, 0.7579, 0.7369], ["O", 0.0113, 0.6077, 0.5966], ["O", 0.9369, 0.4642, 0.521], ["Tm", 0.4146, 0.9515, 0.8108], ["Tm", 0.2261, 0.7663, 0.5955], ["O", 0.5896, 0.6099, 0.6729], ["O", 0.7025, 0.3509, 0.5353], ["O", 0.5028, 0.3332, 0.601], ["Hf", 0.7298, 0.3039, 0.7063], ["Hf", 0.2986, 0.3232, 0.9196], ["O", 0.6215, 0.6119, 0.8782], ["O", 0.5359, 0.2157, 0.7933], ["O", 0.0514, 0.8917, 0.819], ["O", 0.5883, 0.6254, 0.7642], ["O", 0.8292, 0.064, 0.7994], ["O", 0.7687, 0.4829, 0.6957], ["O", 0.5983, 0.1573, 0.9747], ["Tm", 0.0034, 0.1574, 0.9084], ["O", 0.0969, 0.1647, 0.9756], ["O", 0.5144, 0.8208, 0.867], ["O", 0.852, 0.8033, 0.605], ["Hf", 0.1078, 0.498, 0.7643], ["Tm", 0.0405, 0.2791, 0.7096], ["O", 0.1724, 0.4508, 0.9397], ["Hf", 0.4126, 0.6362, 0.762], ["Tm", 0.6829, 0.7482, 0.6222], ["Hf", 0.6154, 0.2236, 0.5725], ["O", 0.6582, 0.9125, 0.587], ["O", 0.8262, 0.6713, 0.5336], ["O", 0.67, 0.1347, 0.7154], ["O", 0.236, 0.1049, 0.6025], ["Hf", 0.3818, 0.7205, 0.8809], ["O", 0.4339, 0.2218, 0.9219], ["Hf", 0.8832, 0.6418, 0.8325], ["Hf", 0.2523, 0.1153, 0.7166], ["O", 0.4348, 0.4522, 0.7836], ["Hf", 0.1604, 0.7559, 0.8155], ["O", 0.4134, 0.443, 0.5133], ["O", 0.9814, 0.3854, 0.7642], ["O", 0.3606, 0.9881, 0.7401], ["O", 0.0965, 0.1394, 0.7554], ["O", 0.144, 0.0347, 0.5118], ["Hf", 0.7456, 0.2356, 0.9304], ["Tm", 0.925, 0.5374, 0.6562], ["O", 0.1914, 0.3886, 0.7225], ["O", 0.7685, 0.1449, 0.5762], ["O", 0.0343, 0.7139, 0.8652], ["O", 0.4719, 0.9705, 0.6561], ["O", 0.3771, 0.469, 0.8994], ["O", 0.7867, 0.5076, 0.818], ["Tm", 0.9664, 0.8419, 0.9065], ["O", 0.0768, 0.8685, 0.5965], ["Hf", 0.0424, 0.4208, 0.5745], ["Hf", 0.3362, 0.5074, 0.5694], ["O", 0.4899, 0.1175, 0.5917], ["O", 0.4986, 0.7665, 0.611], ["Tm", 0.2436, 0.0132, 0.8906], ["O", 0.4448, 0.7664, 0.716], ["Hf", 0.6004, 0.4542, 0.6388], ["O", 0.6104, 0.1486, 0.5088], ["O", 0.4683, 0.5387, 0.6111], ["O", 0.071, 0.6716, 0.5085], ["Tm", 0.8817, 0.3489, 0.8223], ["Hf", 0.7775, 0.5036, 0.548], ["Hf", 0.5133, 0.0539, 0.9291], ["O", 0.0238, 0.1703, 0.8343], ["O", 0.315, 0.9127, 0.5806], ["O", 0.1911, 0.4372, 0.5424], ["O", 0.6468, 0.5707, 0.5031], ["O", 0.872, 0.6894, 0.689], ["O", 0.3537, 0.5576, 0.7043], ["O", 0.6339, 0.1543, 0.8888], ["O", 0.6312, 0.9244, 0.9361], ["O", 0.2862, 0.3827, 0.6213], ["Hf", 0.2866, 0.0521, 0.5415], ["Hf", 0.988, 0.0253, 0.7874], ["O", 0.3498, 0.008, 0.9497], ["Tm", 0.6053, 0.5142, 0.8202], ["O", 0.9228, 0.904, 0.5247], ["O", 0.84, 0.0943, 0.9417], ["O", 0.7015, 0.3, 0.6307], ["O", 0.1662, 0.3989, 0.8183], ["Hf", 0.488, 0.9364, 0.5949], ["O", 0.5739, 0.3838, 0.8673], ["O", 0.8756, 0.3085, 0.9791], ["O", 0.2647, 0.5988, 0.6226], ["O", 0.2473, 0.5888, 0.785], ["O", 0.2274, 0.6167, 0.868], ["O", 0.1881, 0.2023, 0.8929], ["O", 0.944, 0.0723, 0.623], ["O", 0.9672, 0.5061, 0.8673], ["O", 0.0693, 0.9878, 0.9087], ["O", 0.2975, 0.2191, 0.7658], ["O", 0.3685, 0.2074, 0.682], ["Hf", 0.9642, 0.747, 0.5624], ["O", 0.4344, 0.6158, 0.832], ["O", 0.8089, 0.7617, 0.8757], ["O", 0.3281, 0.2199, 0.5434], ["O", 0.0629, 0.4113, 0.6447], ["O", 0.3315, 0.7899, 0.7862], ["O", 0.8727, 0.4203, 0.5997], ["O", 0.2528, 0.0551, 0.8232], ["Hf", 0.6798, 0.1184, 0.7784], ["Hf", 0.2783, 0.8466, 0.7182], ["Tm", 0.4401, 0.3072, 0.741], ["O", 0.0083, 0.2603, 0.5736], ["Tm", 0.5573, 0.9277, 0.7111], ["O", 0.4249, 0.701, 0.9422], ["O", 0.3402, 0.3013, 0.8494], ["O", 0.6824, 0.3959, 0.9482], ["O", 0.5703, 0.37, 0.6974], ["Hf", 0.3625, 0.2304, 0.6158], ["O", 0.8814, 0.2616, 0.6793], ["Hf", 0.0874, 0.5751, 0.9039], ["O", 0.0415, 0.6923, 0.9492], ["O", 0.6355, 0.6689, 0.9603], ["O", 0.5778, 0.98, 0.7794]]}, "definitions": "The barrier for holes is the channel's valence edge less the insulator's, and that for electrons is the insulator's conduction edge less the channel's. By our own rule, the glass's valence edge passes over one filled level for every 20 anions, which in oxides usually puts it 0.2 to 0.7 eV under the highest, and with nitrogen can put it further. Its conduction edge passes over up to as many empty levels that are spread over fewer than ten atoms.", "run_times": ["r²SCAN and HSE06 on the channel's crystal in our DFT code (8 atoms): 279 s on 16 vCPUs (AMD EPYC).", "melt, quench and vibrations of the glass with PET-MAD, 6 runs (97 atoms): 1,733 to 1,949 s each on 4 vCPUs (AMD EPYC).", "r²SCAN relaxation of the glass in our DFT code, 6 runs (97 atoms): 218 to 363 s each on 16 vCPUs (Intel Xeon).", "levels of the glass in our DFT code, once with HSE06 and twice with dielectric-dependent PBE0, 6 runs (97 atoms): 447 to 944 s each on 16 vCPUs (AMD EPYC, Intel Xeon).", "melt and quench of the insulator on the channel with PET-MAD, 10 runs (234 atoms): 416 to 1,401 s each on 16 vCPUs (AMD EPYC, Intel Xeon).", "r²SCAN relaxation of the stack in our DFT code, 10 runs (234 atoms): 412 to 1,398 s each on 16 vCPUs (Intel Xeon)."]}